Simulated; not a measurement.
{"series": "Ions by the loss of NHtBu from Ga(NHtBu)X2, in the gas", "what_changes": "the ligand X", "about": "These values are gathered from the members' own records, and the series may have further members that aren't given here. A pair of members is compared in the methods that have both. The methods disagree on it if two put it in opposite orders, each by more than any stated margin, and it's otherwise too close to tell if one is within that margin. Signs are counted likewise. A percentage is null where the mean size is within the margin. Agreement between methods doesn't show that they're right.", "quantities": [{"quantity": "the threshold at 0 K of dissociative attachment, with the electron on what is lost, in eV", "methods_and_checks": ["A threshold is the least energy that an electron has to bring for the parts at rest, with no barrier or resonance calculated, and a negative one means that the step gives out energy. Single points in PySCF, in a triple-zeta basis with diffuse functions (quadruple zeta for CCSD(T)), on ωB97X-D3(BJ) structures, with a shared spin–orbit shift and, unless the value is vertical, zero-point energy. A member may never have been made. Each ion has the lowest form that any start reached. Other isomers weren't searched for, and may lie lower. Thresholds of attachment aren't checked against measurements."], "members": [{"member": "e⁻ + GaH2(NHtBu) → GaH2 + NHtBu⁻ (X = H)", "ωB97M-V": 2.97, "PBE0-D3(BJ)": 2.98, "r²SCAN-D4": 2.89, "B2GP-PLYP-D3(BJ)": 3.07, "CCSD(T)": 3.03}, {"member": "e⁻ + GaMe2(NHtBu) → GaMe2 + NHtBu⁻ (X = Me)", "ωB97M-V": 2.96, "PBE0-D3(BJ)": 2.94, "r²SCAN-D4": 2.84, "B2GP-PLYP-D3(BJ)": 3.03}, {"member": "e⁻ + GaCl2(NHtBu) → GaCl2 + NHtBu⁻ (X = Cl)", "ωB97M-V": 2.71, "PBE0-D3(BJ)": 2.71, "r²SCAN-D4": 2.58, "B2GP-PLYP-D3(BJ)": 2.81}], "agreement": {"margin": 0.05, "all methods": {"on_each_member's_sign": {"agree": 3, "disagree": 0}, "on_each_pair's_order": {"agree": 2, "disagree": 0, "too_close_to_tell": 1}}, "PBE0-D3(BJ) against ωB97M-V": {"on_each_member's_sign": {"agree": 3, "disagree": 0}, "on_each_pair's_order": {"agree": 2, "disagree": 0, "too_close_to_tell": 1}, "mean_difference": -0.00333, "mean_absolute_difference_as_percent_of_the_mean_size": 0.3, "mean_absolute_difference_in_changes_between_members_as_percent_of_their_mean_size": 11.5}, "r²SCAN-D4 against ωB97M-V": {"on_each_member's_sign": {"agree": 3, "disagree": 0}, "on_each_pair's_order": {"agree": 2, "disagree": 0, "too_close_to_tell": 1}, "mean_difference": -0.11, "mean_absolute_difference_as_percent_of_the_mean_size": 3.8, "mean_absolute_difference_in_changes_between_members_as_percent_of_their_mean_size": 19.2}, "B2GP-PLYP-D3(BJ) against ωB97M-V": {"on_each_member's_sign": {"agree": 3, "disagree": 0}, "on_each_pair's_order": {"agree": 2, "disagree": 0, "too_close_to_tell": 1}, "mean_difference": 0.09, "mean_absolute_difference_as_percent_of_the_mean_size": 3.1, "mean_absolute_difference_in_changes_between_members_as_percent_of_their_mean_size": 11.5}}}, {"quantity": "the threshold at 0 K of dissociative ionisation, in eV", "methods_and_checks": ["A threshold is the least energy that an electron has to bring for the parts at rest, with no barrier or resonance calculated, and a negative one means that the step gives out energy. Single points in PySCF, in a triple-zeta basis with diffuse functions (quadruple zeta for CCSD(T)), on ωB97X-D3(BJ) structures, with a shared spin–orbit shift and, unless the value is vertical, zero-point energy. A member may never have been made. Each ion has the lowest form that any start reached. Other isomers weren't searched for, and may lie lower. The check that follows covers only the members that are marked as within it. On 16 measured thresholds of dissociative ionisation (of halomethanes, three hydrides and three carbonyls), ωB97M-V is off by a mean of 0.25 eV (2.1%), which passes the limit of 3% that was set beforehand, as do its trends."], "members": [{"member": "e⁻ + GaH2(NHtBu) → GaH2⁺ + NHtBu + 2 e⁻ (X = H)", "ωB97M-V": 10.66, "PBE0-D3(BJ)": 10.63, "r²SCAN-D4": 10.68, "B2GP-PLYP-D3(BJ)": 10.75, "CCSD(T)": 10.84}, {"member": "e⁻ + GaMe2(NHtBu) → GaMe2⁺ + NHtBu + 2 e⁻ (X = Me)", "ωB97M-V": 9.58, "PBE0-D3(BJ)": 9.46, "r²SCAN-D4": 9.48, "B2GP-PLYP-D3(BJ)": 9.63}, {"member": "e⁻ + GaCl2(NHtBu) → GaCl2⁺ + NHtBu + 2 e⁻ (X = Cl)", "ωB97M-V": 11.58, "PBE0-D3(BJ)": 11.49, "r²SCAN-D4": 11.48, "B2GP-PLYP-D3(BJ)": 11.65}], "agreement": {"margin": 0.05, "all methods": {"on_each_member's_sign": {"agree": 3, "disagree": 0}, "on_each_pair's_order": {"agree": 3, "disagree": 0}}, "PBE0-D3(BJ) against ωB97M-V": {"on_each_member's_sign": {"agree": 3, "disagree": 0}, "on_each_pair's_order": {"agree": 3, "disagree": 0}, "mean_difference": -0.08, "mean_absolute_difference_as_percent_of_the_mean_size": 0.8, "mean_absolute_difference_in_changes_between_members_as_percent_of_their_mean_size": 4.5}, "r²SCAN-D4 against ωB97M-V": {"on_each_member's_sign": {"agree": 3, "disagree": 0}, "on_each_pair's_order": {"agree": 3, "disagree": 0}, "mean_difference": -0.06, "mean_absolute_difference_as_percent_of_the_mean_size": 0.7, "mean_absolute_difference_in_changes_between_members_as_percent_of_their_mean_size": 6.0}, "B2GP-PLYP-D3(BJ) against ωB97M-V": {"on_each_member's_sign": {"agree": 3, "disagree": 0}, "on_each_pair's_order": {"agree": 3, "disagree": 0}, "mean_difference": 0.07, "mean_absolute_difference_as_percent_of_the_mean_size": 0.7, "mean_absolute_difference_in_changes_between_members_as_percent_of_their_mean_size": 2.0}}}, {"quantity": "the threshold at 0 K of dissociative attachment, with the electron on what remains, in eV", "methods_and_checks": ["A threshold is the least energy that an electron has to bring for the parts at rest, with no barrier or resonance calculated, and a negative one means that the step gives out energy. Single points in PySCF, in a triple-zeta basis with diffuse functions (quadruple zeta for CCSD(T)), on ωB97X-D3(BJ) structures, with a shared spin–orbit shift and, unless the value is vertical, zero-point energy. A member may never have been made. Each ion has the lowest form that any start reached. Other isomers weren't searched for, and may lie lower. Thresholds of attachment aren't checked against measurements."], "members": [{"member": "e⁻ + GaH2(NHtBu) → GaH2⁻ + NHtBu (X = H)", "ωB97M-V": 2.52, "PBE0-D3(BJ)": 2.47, "r²SCAN-D4": 2.42, "B2GP-PLYP-D3(BJ)": 2.72, "CCSD(T)": 2.65}, {"member": "e⁻ + GaMe2(NHtBu) → GaMe2⁻ + NHtBu (X = Me)", "ωB97M-V": 2.72, "PBE0-D3(BJ)": 2.66, "r²SCAN-D4": 2.59, "B2GP-PLYP-D3(BJ)": 2.82}, {"member": "e⁻ + GaCl2(NHtBu) → GaCl2⁻ + NHtBu (X = Cl)", "ωB97M-V": 0.34, "PBE0-D3(BJ)": 0.34, "r²SCAN-D4": 0.27, "B2GP-PLYP-D3(BJ)": 0.51}], "agreement": {"margin": 0.05, "all methods": {"on_each_member's_sign": {"agree": 3, "disagree": 0}, "on_each_pair's_order": {"agree": 3, "disagree": 0}}, "PBE0-D3(BJ) against ωB97M-V": {"on_each_member's_sign": {"agree": 3, "disagree": 0}, "on_each_pair's_order": {"agree": 3, "disagree": 0}, "mean_difference": -0.0367, "mean_absolute_difference_as_percent_of_the_mean_size": 2.0, "mean_absolute_difference_in_changes_between_members_as_percent_of_their_mean_size": 2.5}, "r²SCAN-D4 against ωB97M-V": {"on_each_member's_sign": {"agree": 3, "disagree": 0}, "on_each_pair's_order": {"agree": 3, "disagree": 0}, "mean_difference": -0.1, "mean_absolute_difference_as_percent_of_the_mean_size": 5.4, "mean_absolute_difference_in_changes_between_members_as_percent_of_their_mean_size": 2.5}, "B2GP-PLYP-D3(BJ) against ωB97M-V": {"on_each_member's_sign": {"agree": 3, "disagree": 0}, "on_each_pair's_order": {"agree": 3, "disagree": 0}, "mean_difference": 0.157, "mean_absolute_difference_as_percent_of_the_mean_size": 8.4, "mean_absolute_difference_in_changes_between_members_as_percent_of_their_mean_size": 4.2}}}]}